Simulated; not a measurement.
{"formula": "LaRh3Pt2", "space_group": "P6/mmm", "property": "plasma frequency and Fermi velocity", "method": {"name": "r²SCAN", "program": "The DFT code and BoltzTraP2 26.3.1", "known_error": "In our tests on 28 metals, its plasma frequencies missed the measured ones by 13% in the median and were mostly too high, most of all in the magnets Fe and FeSn, at 1.7 and 2.6 times the measured."}, "notes": ["BoltzTraP2 interpolated the bands from 363 irreducible k-points. The sums over the Fermi surface are at 300 K, without spin–orbit coupling. The plasma frequency is Drude's, unscreened. All electrons are taken to have one mean free path λ, which isn't calculated. Correlations that make electrons heavier are left out."], "values": {"plasma_frequency_eV": 4.79, "rms_fermi_velocity_1e5_m_per_s": 4.62, "resistivity_times_mean_free_path_1e-16_ohm_m2": 10.7, "lowest_plasma_frequency_eV": 4.47, "highest_plasma_frequency_eV": 5.38, "resistivity_times_mean_free_path_along_best_axis_1e-16_ohm_m2": 8.68, "resistivity_times_mean_free_path_along_worst_axis_1e-16_ohm_m2": 12.1}, "structure": {"cell": {"a": 5.343, "c": 4.337}, "sites": [["La", "1a", 0, 0, 0], ["Rh", "3g", 0.5, 0, 0.5], ["Pt", "2c", "1/3", "2/3", 0]], "relaxed_in": "r²SCAN", "starting_structure": "a calculated one from the Alexandria database"}, "ground_state": {"method": "r²SCAN", "program": "dft", "energy_above_hull_meV_per_atom": 33, "magnetic_order": "none"}, "notes_on_the_results": {"notes": ["The plasma frequency is 4.47 eV in the ab plane and 5.38 along c, with a root mean square of 4.79. On their own k-mesh, these sums have 0.74 states per eV and atom at the Fermi level.", "The resistivity times λ is 12.1 × 10⁻¹⁶ Ω m² in the ab plane and 8.68 along c, with a harmonic mean of 10.7."]}, "run_times": {"this_property": ["r²SCAN single point with band energies, 4 runs (6 atoms, 576 k-points): from 9 s (bands at 72 k-points) to 26 s (bands at 320 k-points) on 4 vCPUs (AMD EPYC), summing to 69 s.", "r²SCAN single point with band energies (6 atoms, 576 k-points, bands at 363 k-points): 8 s on 16 vCPUs (AMD EPYC).", "BoltzTraP2, band interpolation and Boltzmann transport, 3 runs (6 atoms, 6 bands): from 6 s (72 irreducible k-points) to 10 s (363 irreducible k-points) on 4 vCPUs (AMD EPYC), summing to 25 s.", "Together these used 8.4 vCPU-minutes."]}}